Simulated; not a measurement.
{"formula": "FePtCl6·6H2O", "space_group": "P-1", "property": "refractive index and optical absorption", "method": {"name": "r²SCAN+U+rVV10 by independent particles, moved to HSE06's gap, without excitons, local fields, phonons or spin–orbit coupling", "program": "dft", "known_error": "We have no test on magnets, and in our tests on 54 other crystals with direct gaps over 1.2 eV, it missed the refractive index measured below the gap by 3% on average."}, "notes": ["In a magnet one shift for all transitions is crude, and those within an ion's own shell, which colour many such crystals, are missing. If p, d or f levels of Pt form a band edge, spin–orbit coupling mixes them, which can brighten a weak or forbidden transition, though not one that parity forbids, and can shrink the spread between polarisations.", "The onsets share the error of HSE06's gap. In our tests on 44 magnetic insulators of 3d metals, HSE06 missed the measured gap, mostly an edge of absorption, by 0.7 eV on average, and was usually too wide.", "Coordinates of k are in the reciprocal axes of the conventional cell.", "The remaining notes are on the crystal's structure and ground state.", "The crystal's structure is within 0.1 Å of space group R-3.", "In our tests on oxides, the gap in r²SCAN with a U missed measured ones by 0.5 eV on average, and was about as often too wide as too narrow.", "r²SCAN+U+rVV10 can choose the wrong magnetic order, or give one to a crystal that really has none.", "With a U, an order of the d orbitals can distort a crystal far more than it really does."], "caution": "The crystal's structure or ground state is in some doubt; see the notes after the results.", "values": {"refractive_index_at_long_wavelengths": 1.85, "electronic_permittivity": 3.41, "refractive_index_at_589_nm": 1.9, "refractive_index_at_589_nm_by_polarisation": {"at 41° from b": 1.89, "perpendicular to the ab plane": 1.9, "at 47° from a": 1.91}, "birefringence_at_long_wavelengths": 0.014, "birefringence_at_589_nm": 0.014, "abbe_number": null, "onset_of_direct_absorption_at_1_per_μm_eV": 1.58, "onset_above_band_gap_eV": 0.0, "onset_of_direct_absorption_at_10_per_μm_eV": 3.76, "direct_absorption_at_589_nm_per_μm": 0, "efficiency_of_an_ideal_solar_cell_0.5_μm_thick_by_direct_absorption_percent": 4.9}, "structure": {"cell": {"a": 6.886, "b": 6.915, "c": 6.921, "alpha": 95.68, "beta": 95.24, "gamma": 95.72}, "sites": [["Fe", "1a", 0, 0, 0], ["Pt", "1h", 0.5, 0.5, 0.5], ["O", "2i", 0.0522, 0.8881, 0.7181], ["O", "2i", 0.1067, 0.2893, 0.9507], ["O", "2i", 0.2894, 0.9477, 0.1085], ["H", "2i", 0.0561, 0.1612, 0.3805], ["H", "2i", 0.1541, 0.8011, 0.7052], ["H", "2i", 0.1583, 0.3861, 0.0598], ["H", "2i", 0.1961, 0.3005, 0.8503], ["H", "2i", 0.3007, 0.8546, 0.2044], ["H", "2i", 0.3882, 0.0579, 0.1515], ["Cl", "2i", 0.2076, 0.5793, 0.3465], ["Cl", "2i", 0.3409, 0.2076, 0.5754], ["Cl", "2i", 0.4229, 0.6539, 0.7937]], "relaxed_in": "r²SCAN+U+rVV10 (U = 2.5 eV on Fe)", "starting_structure": "a calculated one from the Materials Project"}, "ground_state": {"method": "r²SCAN+U+rVV10", "program": "dft", "energy_above_hull_meV_per_atom": 0, "magnetic_order": "ferromagnetic", "kind_of_order_is_decided_in_this_method": false}, "notes_on_the_results": {"notes": ["Every transition is moved up by 0.67 eV, which makes the least direct gap 1.58 eV, as in HSE06. That is also its band gap.", "The transition across r²SCAN+U+rVV10's least direct gap, at the zone-boundary point k = (0.5, −0.5, 0), is forbidden or nearly so: its Kane energy 2|p|²/m is under 0.01 eV. The first transition at that point whose mean Kane energy is 1 eV or more lies 2.68 eV higher.", "Some polarisation reaches 1 per μm at 1.58 eV, and each has done so by 3.34 eV. But they don't all reach it at once until 3.51 eV.", "Up to 9 eV, the mean ε₂, smoothed by 0.1 eV, has peaks of 0.78 at 3.7 eV, 5.7 at 4.3 eV, 1.6 at 5.2 eV and 6.3 at 6.2 eV.", "The mean index rises by 0.0790 from 656 to 486 nm, for an Abbe number of 11.4, which doesn't count, since the crystal absorbs at or near those wavelengths.", "Sunlight (AM1.5G) offers 26.2 mA/cm² above the band gap of 1.58 eV, of which a film 500 nm thick on a mirror, with no reflection at its front, absorbs 4.3. With only the radiative loss of a perfect absorber with that gap, a film's efficiency would be 4.9%.", "The remaining notes are on the crystal's structure and ground state.", "The crystal's relaxation began in space group R-3 with 26 atoms in the primitive cell, and didn't keep that symmetry.", "The magnetic order is undecided, since the lowest states are too close to rank with confidence."]}, "run_times": {"this_property": ["HSE06 single point with band energies (26 atoms, 3×3×3 k-mesh, bands at 8 k-points, spin-polarised): 48 s on 16 vCPUs (AMD EPYC).", "r²SCAN+U+rVV10 single point with independent-particle optics (26 atoms, 128 k-points, 147 bands, k·p interpolation between the k-points, spin-polarised): 2.2 min on 16 vCPUs (Intel Xeon).", "r²SCAN+U+rVV10 single point with independent-particle optics (26 atoms, 128 k-points, 1 k-point for the optics, 43 empty bands, spin-polarised): 2.0 min on 16 vCPUs (Intel Xeon).", "Together these used 81 vCPU-minutes."]}}